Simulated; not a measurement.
{"series": "Rh(acac)(CO)* → Rh(acac)* + CO* (acac is acetylacetonate, C5H7O2), on the clean faces of conductors", "what_changes": "the face", "about": "These values are gathered from the members' own records, and the series may have further members that aren't given here. A pair of members is compared in the methods that have both. The methods disagree on it if two put it in opposite orders, each by more than any stated margin, and it's otherwise too close to tell if one is within that margin. Signs are counted likewise. A percentage is null where the mean size is within the margin. Agreement between methods doesn't show that they're right.", "quantities": [{"quantity": "the reaction's energy, in eV", "methods_and_checks": ["Plane-wave PAW DFT. rev-vdW-DF2 made the structures and vibrations, from starts that learned potentials proposed, and r²SCAN+rVV10, optB88-vdW and RPBE are single points on those structures. optB88-vdW is close kin to rev-vdW-DF2, so their agreement shows little, and RPBE has no dispersion, so it binds large fragments too weakly. A star marks what is adsorbed. Each fragment is alone in its cell on a clean face, where a film that grows is crowded and rough. Energies are electronic, with no zero-point energy unless they say so. Against 9 binding energies of H, O and small molecules on Ru, Rh and Ir, derived from measurements, the mean absolute error was 0.33 eV (29% of the mean size) in rev-vdW-DF2, 0.49 (43%) in r²SCAN+rVV10, 0.33 (29%) in optB88-vdW and 0.29 (25%) in RPBE. In rev-vdW-DF2, all of them were too strong. RPBE's error is mostly that of NH₃ and two alkanes, which it binds too weakly or not at all. In rev-vdW-DF2, 7 differences between them of over 0.2 eV (0.61 on average) were 25% off, and 100% had the right sign. So rev-vdW-DF2 missed our pass mark (0.2 eV and 25%, with differences under 50% off and 85% right in sign). Trends between faces are barely tested. No measured case had a halogen, a precursor or a large ligand, or was on Mo or a compound. In all 26 whole reactions that were checked against tabulated enthalpies (of metal halides, carbonyls and RuO₄), all four methods put the way from the gaseous precursor to the film too far uphill, by a mean 1.6 to 1.9 eV a molecule (47% to 57% of the mean size). Their spread doesn't show this error, and how it's shared among the steps is unknown."], "members": [{"member": "MnP-type RhSi(011)", "rev-vdW-DF2": 0.31, "r²SCAN+rVV10": 0.45, "optB88-vdW": 0.3, "RPBE": 0.35}, {"member": "Rh(100)", "rev-vdW-DF2": 0.16, "r²SCAN+rVV10": 0.16, "optB88-vdW": 0.17, "RPBE": 0.18}, {"member": "Rh(111)", "rev-vdW-DF2": 0.49, "r²SCAN+rVV10": 0.57, "optB88-vdW": 0.51, "RPBE": 0.32}, {"member": "Rh(211)", "rev-vdW-DF2": -0.21, "r²SCAN+rVV10": -0.25, "optB88-vdW": -0.17, "RPBE": -0.18}, {"member": "RhAl(110)", "rev-vdW-DF2": 0.19, "r²SCAN+rVV10": 0.21, "optB88-vdW": 0.15, "RPBE": 0.28}], "agreement": {"margin": 0.05, "all methods but RPBE": {"on_each_member's_sign": {"agree": 5, "disagree": 0}, "on_each_pair's_order": {"agree": 9, "disagree": 0, "too_close_to_tell": 1}}, "all methods": {"on_each_member's_sign": {"agree": 5, "disagree": 0}, "on_each_pair's_order": {"agree": 7, "disagree": 0, "too_close_to_tell": 3}}, "r²SCAN+rVV10 against rev-vdW-DF2": {"on_each_member's_sign": {"agree": 5, "disagree": 0}, "on_each_pair's_order": {"agree": 9, "disagree": 0, "too_close_to_tell": 1}, "mean_difference": 0.04, "mean_absolute_difference_as_percent_of_the_mean_size": 20.6, "mean_absolute_difference_in_changes_between_members_as_percent_of_their_mean_size": 28.4}, "optB88-vdW against rev-vdW-DF2": {"on_each_member's_sign": {"agree": 5, "disagree": 0}, "on_each_pair's_order": {"agree": 9, "disagree": 0, "too_close_to_tell": 1}, "mean_difference": 0.004, "mean_absolute_difference_as_percent_of_the_mean_size": 8.8, "mean_absolute_difference_in_changes_between_members_as_percent_of_their_mean_size": 12.3}, "RPBE against rev-vdW-DF2": {"on_each_member's_sign": {"agree": 5, "disagree": 0}, "on_each_pair's_order": {"agree": 7, "disagree": 0, "too_close_to_tell": 3}, "mean_difference": 0.002, "mean_absolute_difference_as_percent_of_the_mean_size": 25.7, "mean_absolute_difference_in_changes_between_members_as_percent_of_their_mean_size": 34.8}}}, {"quantity": "the barrier, as the rise from the reactants to the highest of them, the top and the products, in eV", "methods_and_checks": ["Plane-wave PAW DFT. rev-vdW-DF2 made the structures and vibrations, from starts that learned potentials proposed, and r²SCAN+rVV10, optB88-vdW and RPBE are single points on those structures. optB88-vdW is close kin to rev-vdW-DF2, so their agreement shows little, and RPBE has no dispersion, so it binds large fragments too weakly. A star marks what is adsorbed. Each fragment is alone in its cell on a clean face, where a film that grows is crowded and rough. Energies are electronic, with no zero-point energy unless they say so. Against 15 barriers of small molecules on Ru, Rh, Ir and NiAl, derived from measurements (three are those of functionals that match molecular beams, one of them RPBE), the mean absolute error was 0.41 eV (46% of the mean size) in rev-vdW-DF2, 0.50 (55%) in r²SCAN+rVV10, 0.35 (39%) in optB88-vdW and 0.16 (18%) in RPBE. On average rev-vdW-DF2 put the 7 from the gas 0.56 eV (77%) too low, the 5 splittings on the surface 0.29 eV (31%) too low and the 3 recombinations 0.28 eV (22%) too high. In rev-vdW-DF2, 29 differences between them of over 0.2 eV (0.87 on average) were 58% off, and 86% had the right sign. So rev-vdW-DF2 missed our pass mark (0.2 eV and 25%, with differences under 50% off and 85% right in sign). RPBE met it. Trends between faces are barely tested. No measured case had a halogen, a precursor or a large ligand, or was on Mo or a silicide. In all 26 whole reactions that were checked against tabulated enthalpies (of metal halides, carbonyls and RuO₄), all four methods put the way from the gaseous precursor to the film too far uphill, by a mean 1.6 to 1.9 eV a molecule (47% to 57% of the mean size). Their spread doesn't show this error, and how it's shared among the steps is unknown."], "members": [{"member": "MnP-type RhSi(011)", "rev-vdW-DF2": 0.88, "r²SCAN+rVV10": 1.06, "optB88-vdW": 0.85, "RPBE": 0.95}, {"member": "Rh(100)", "rev-vdW-DF2": 0.48, "r²SCAN+rVV10": 0.44, "optB88-vdW": 0.47, "RPBE": 0.48}, {"member": "Rh(111)", "rev-vdW-DF2": 0.53, "r²SCAN+rVV10": 0.57, "optB88-vdW": 0.51, "RPBE": 0.42}, {"member": "Rh(211)", "rev-vdW-DF2": 0.32, "r²SCAN+rVV10": 0.31, "optB88-vdW": 0.38, "RPBE": 0.51}, {"member": "RhAl(110)", "note": "The Rh–O distance is already 2.40 Å in the minimum before this saddle, which is past what counts as a bond. ", "rev-vdW-DF2": 0.46, "r²SCAN+rVV10": 0.43, "optB88-vdW": 0.46, "RPBE": 0.74}], "agreement": {"margin": 0.05, "all methods but RPBE": {"on_each_member's_sign": {"agree": 5, "disagree": 0}, "on_each_pair's_order": {"agree": 7, "disagree": 0, "too_close_to_tell": 3}}, "all methods": {"on_each_member's_sign": {"agree": 5, "disagree": 0}, "on_each_pair's_order": {"agree": 5, "disagree": 3, "too_close_to_tell": 2}}, "r²SCAN+rVV10 against rev-vdW-DF2": {"on_each_member's_sign": {"agree": 5, "disagree": 0}, "on_each_pair's_order": {"agree": 8, "disagree": 0, "too_close_to_tell": 2}, "mean_difference": 0.028, "mean_absolute_difference_as_percent_of_the_mean_size": 11.2, "mean_absolute_difference_in_changes_between_members_as_percent_of_their_mean_size": 42.9}, "optB88-vdW against rev-vdW-DF2": {"on_each_member's_sign": {"agree": 5, "disagree": 0}, "on_each_pair's_order": {"agree": 7, "disagree": 0, "too_close_to_tell": 3}, "mean_difference": 0.0, "mean_absolute_difference_as_percent_of_the_mean_size": 4.5, "mean_absolute_difference_in_changes_between_members_as_percent_of_their_mean_size": 16.8}, "RPBE against rev-vdW-DF2": {"on_each_member's_sign": {"agree": 5, "disagree": 0}, "on_each_pair's_order": {"agree": 5, "disagree": 2, "too_close_to_tell": 3}, "mean_difference": 0.086, "mean_absolute_difference_as_percent_of_the_mean_size": 24.3, "mean_absolute_difference_in_changes_between_members_as_percent_of_their_mean_size": 81.5}}}]}